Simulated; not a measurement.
{"formula": "Cu2Al2Te3S", "space_group": "C2", "property": "point defect", "of": {"defect": "Mg on Cu's site"}, "method": {"name": "r²SCAN+rVV10 supercell at one k-point, searched from several starting structures in PBEsol, corrected for its size, and set against HSE06's band edges", "program": "VASP 6.6.1, with our DFT code for the band edges and the permittivity, and pydefect 0.10.1 for the correction", "known_error": "Twenty donors' levels were 0.15 eV from measured ones on average, but the seven deeper than 0.1 eV were 0.4 off and the worst 1.4; formation energies were 0.5 eV off for Schottky and Frenkel pairs, nearly all in halides, and a like calculation of neutral oxygen vacancies was 0.8 eV off."}, "notes": ["Charges from +1 to −3 were calculated, in a supercell of 48 atoms whose images lie 10.9 Å apart. There, at one mean-value k-point, away from Γ, VASP relaxed 17 defect structures with PBEsol, and then, with r²SCAN+rVV10, the best at each charge that the defect held. A relaxation stops, often at its first step in the second functional, once it is predicted to gain under 4 meV more in the first or 8 meV in the second, and that gain is counted. One that runs out of steps may have up to 50 meV left. The size correction (after Kumagai and Oba) uses a static permittivity of 9.6 to 10.1 by axis.", "This Mg has its usual valence at a charge of +1, so at −1 the last electrons may be trapped on the host's atoms beside it, or lie in its own 3s shell. Only the nearest neighbours are listed, so longer bonds may be left out.", "The remaining notes are on the crystal's structure and ground state.", "r²SCAN+rVV10 puts Cu's and Ag's filled d levels too high, so such a compound's gap is typically 0.6 to 1.1 eV too narrow, and can close."], "caution": "Some of these results are doubtful; see the notes after them.", "structure": {"cell": {"a": 12.879, "b": 5.823, "c": 5.836, "beta": 116.21}, "sites": [["Cu", "4c", 0.1137, 0, 0.8369], ["Al", "4c", 0.1178, 0.4522, 0.387], ["Te", "2a", 0, 0.7277, 0], ["Te", "4c", 0.2496, 0.7212, 0.7611], ["S", "2b", 0, 0.229, 0.5]], "relaxed_in": "r²SCAN+rVV10", "starting_structure": "a calculated one from the Open Quantum Materials Database"}, "values": {"host_band_gap_eV": 2.06, "stable_charges": [1, -1], "transition_levels": [{"charges": "+1/-1", "above_valence_band_eV": 1.89, "below_conduction_band_eV": 0.17}], "formation_energy_with_fermi_level_at_valence_band_top_eV": {"+1": 0.17, "-1": 3.96, "-2": 6.57}, "formation_energy_with_fermi_level_in_mid_gap_eV": 1.2, "growth_for_these_energies": {"favours_the_defect": "most", "chemical_potentials_from_elements_at_0_K_eV": {"Mg": -2.13, "Cu": 0.0}, "in_equilibrium_with": ["the phases into which the crystal would decompose, in its place", "elemental Cu", "solid Cu₇Te₄ from OQMD", "solid CuAl₅S₈ from the Materials Project", "solid CuAlTe₂ from the Materials Project", "solid MgAl₂S₄ from the Materials Project"]}}, "ground_state": {"method": "r²SCAN+rVV10", "program": "our DFT code", "energy_above_hull_meV_per_atom": 33, "magnetic_order": "none"}, "notes_on_the_results": {"notes": ["Aligned by the mean electrostatic potential, HSE06's valence-band top lies 0.55 eV below r²SCAN+rVV10's, and its conduction-band bottom 0.09 eV above r²SCAN+rVV10's, whose gap is 1.42 eV with the supercell's settings. These values leave out spin–orbit coupling, which narrows the ground state's gap by 0.07 eV. Unless it is said below, a deep level stays put while those edges move, so its depth changes by that edge's shift.", "The level (+1/−1) takes more than one electron at once (negative U), and there the charge 0 lies 0.13 eV higher by a hydrogen-like estimate.", "At a charge of +1, it has 1 S at 2.44 Å and 3 Te at 2.72 Å, where Cu had 1 S at 2.29 Å and 3 Te at 2.56 to 2.61 Å. At a charge of −1, it has 1 S at 2.45 Å, 3 Te at 2.73 to 2.84 Å and 1 Al at 2.90 Å, where Cu had 1 S at 2.29 Å and 3 Te at 2.56 to 2.61 Å, and lies 0.3 Å off the site, and one Al atom has moved 1.3 Å towards the defect's site.", "These energies put the crystal 33 meV per atom above its competing phases of other formulas, so it is taken as level with them, which narrows the chemical potentials' range or fixes them.", "With the Fermi level at the valence-band top, the formation energy is 9.13 eV at a charge of −3. By these runs that charge is never stable, and in a larger cell the defect may not keep it."]}, "run_times": {"this_property": ["Our DFT code, r²SCAN single point, 2 runs (8 atoms): 8 s (48 k-points) and 55 s (200 k-points) on 4 vCPUs.", "Our DFT code, r²SCAN single point with band energies, 3 runs (8 atoms): from 7 s (48 k-points, bands at 20 k-points) to 31 s (48 k-points, bands at 106 k-points) on 4 vCPUs, summing to 51 s.", "Our DFT code, HSE06 single point with band energies (8 atoms, 75 k-points, bands at 3 k-points): 91 s on 16 vCPUs (AMD EPYC).", "Our DFT code, r²SCAN DFPT Γ-point phonons, permittivity and Born charges with their ground state (8 atoms, 128 k-points, further k-points of its own for the field's response): 1.9 min on 16 vCPUs (AMD EPYC).", "pydefect, finite-size charge corrections, 18 runs: 2 to 3 s each on 4 vCPUs (AMD EPYC), summing to 44 s.", "Its runs, timed or not, include those on the perfect crystal, and any on an element, but not those behind its hull of competing phases."]}}